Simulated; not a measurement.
{"formula": "Sc5Pt2Ga5", "space_group": "C2/m", "property": "optical response and colour of a metal", "method": {"name": "r²SCAN", "program": "dft", "known_error": "In our tests on 21 metals, its reflectance near 633 nm missed the measured one by 4 percentage points in the median, but by 19 to 28 in copper, TiN and AuAl₂, and in an earlier test by 38 in VN."}, "notes": ["The spectrum is that of independent particles, without local fields or spin–orbit coupling. The free electrons' damping isn't calculated, but taken as 0.1 eV. The transitions between bands are smeared by 0.1 eV, and their lifetimes, which would smooth peaks and dips, are left out.", "A reflectance is a flat surface's at normal incidence, and the colour is that of its mirror reflection in daylight. They and ε are means over polarisations. The film is free-standing and has that mean ε, and the sunlight is AM1.5G. The sphere is far smaller than the wavelength, and a value for a range is a mean over photon energy.", "The lowest plasmon is taken as the first energy at which ε₁ rises through zero with an ε₂ under 2, or under 5 if that zero is sharp. The strongest peak of energy loss can lie far higher. Over 8 eV ε₁ often grazes zero, so the plasmon can be many eV wide, and another zero could have counted. Its energy hasn't been tested against measurement."], "values": {"unscreened_plasma_energy_of_free_electrons_eV": 2.59, "least_unscreened_plasma_energy_over_polarisations_eV": 2.28, "polarisation_of_plasmon_and_onset": "in the direction in which the crystal conducts best", "lowest_plasmon_eV": 14.3, "interband_onset_eV": null, "reflectance_percent": {"450 nm": 53, "550 nm": 52, "633 nm": 52, "650 nm": 52}, "permittivity_at_633_nm": {"ε1": 1.8, "ε2": 20}, "interband_ε2": {"0.5 eV": 61, "0.75 eV": 35, "1 eV": 29, "1.25 eV": 28, "1.5 eV": 29, "2 eV": 19, "3 eV": 14, "5 eV": 10}, "colour_CIELAB": {"L*": 77, "a*": 0, "b*": 0, "C*": 0}, "sunlight_absorbed_by_an_opaque_piece_percent": 45, "daylight_through_a_10_nm_film_percent": 23, "width_of_hyperbolic_range_eV": 0.0, "absorption_of_a_small_sphere_in_water_um2_per_um3": {"400 to 700 nm": 15, "700 to 1350 nm": 5.0}, "mean_interband_ε2_from_800_to_2500_nm": 33}, "structure": {"cell": {"a": 14.435, "b": 4.289, "c": 9.037, "beta": 127.87}, "sites": [["Sc", "2a", 0, 0, 0], ["Sc", "4i", 0.1328, 0, 0.8377], ["Sc", "4i", 0.1596, 0, 0.4908], ["Pt", "4i", 0.3413, 0, 0.9066], ["Ga", "2d", 0, 0.5, 0.5], ["Ga", "4i", 0.2615, 0, 0.2669], ["Ga", "4i", 0.4639, 0, 0.7573]], "relaxed_in": "r²SCAN", "starting_structure": "a calculated one from the Alexandria database"}, "ground_state": {"method": "r²SCAN", "program": "dft", "energy_above_hull_meV_per_atom": 60, "magnetic_order": "none"}, "notes_on_the_results": {"notes": ["The free electrons' plasma energy is 2.59 eV (3.1 along b, 2.4 at 49° from c and 2.3 at 12° from a). The plasmon is given for light polarised in the direction in which the crystal conducts best. That polarisation's ε₁ first rises through zero at 0.92 eV, but with an ε₂ of 25 that is too damped to count as a plasmon. The lowest zero that is sharp, or has little loss, is the plasmon at 14.30 eV.", "For light polarised in the direction in which the crystal conducts best, the ε₂ of the transitions between bands is already over 1 at 0.3 eV, the lowest energy that is looked at, so no onset is given. A clear window, in which it stays under 1 just above the plasmon, is looked for only where the plasmon lies under 5 eV.", "At 633 nm, by axis, ε is −2.5 + 22i at 16° from c, 1.5 + 21i at 22° from a and 6.5 + 16i along b. Depending on the polarisation, the reflectance runs from 45 to 57%, a contrast of 12 points.", "The absorption of a small sphere of it in water has no strong, clear peak between 0.5 and 5 eV, but rises to 52 μm² per μm³ by 5 eV. The sphere's plasmon needs ε₁ near −3.5 and a small ε₂.", "From 3.15 eV to 4.87 eV, ε₁ is negative for one polarisation and positive for another, and that is the widest of several such stretches. But to count as hyperbolic it has to be larger in size than ε₂ in both, and no such range is 0.05 eV wide. Within that stretch it comes nearest at 4.34 eV, where ε is −1.5 + 9.9i at 9° from a and 1.7 + 11i along b."]}, "run_times": {"this_property": ["r²SCAN single point with independent-particle optics (12 atoms, 288 k-points, 179 bands, k·p interpolation between the k-points): 66 s on 16 vCPUs (AMD EPYC)."]}}